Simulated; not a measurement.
{"series": "the step H in the O vacancy → the vacancy + H on a nearby anion, in a cell of charge +1, at the O vacancy of amorphous Al₂O₃ in a stack of Al₂O₃ on Si(001), by its depth at interface 1, the upper (001) face of Si under Al₂O₃", "what_changes": "its depth, and with it the local bonds and strain, which differ from site to site", "about": "These values are gathered from the members' own records, and the series may have further members that aren't given here. A pair of members is compared in the methods that have both. The methods disagree on it if two put it in opposite orders, each by more than any stated margin, and it's otherwise too close to tell if one is within that margin. Signs are counted likewise. A percentage is null where the mean size is within the margin. Agreement between methods doesn't show that they're right.", "quantities": [{"quantity": "the barrier from the start, in eV", "methods_and_checks": ["Plane-wave PAW DFT, with waves that fade out about a cutoff of 510 eV and end at 561, the one k-point (¼, ¼, ¼) and 0.01 eV of Gaussian smearing. A learned potential proposed each route, and r²SCAN and HSE06 each relaxed its ends and its elastic band, unless a member's note says otherwise. The other hybrids are single points on HSE06's path, and the other functionals on r²SCAN's. Each member has its own lowest route, so the partner atoms can differ, as well as what the series changes. A route has a start and an end. Each is this route's own local minimum, with the reactants or the products side by side, and their lowest form can lie well under it. Against 10 measured activation energies of H₂'s reaction with dangling bonds and of the H's loss, with zero-point terms, HSE06 was 0.35 eV off on average (16% of their size). That missed our marks, but beat predicting no change between like cases. The others' mean misses were: HISS 0.36 eV (17%), r²SCAN 0.39 eV (18%). At the Si and Ge of a channel, its barriers counted from H₂ in the gas were on average 0.33 eV too low (21%), and its energies to free an H atom 0.48 eV too high (18%). Some of the measured barriers count from H₂ dissolved in the oxide, which could move that first error by 0.1 eV (6%) either way. Those are all in Si, SiGe, SiC or SiO₂, and no other material's, passivant's or step's energy was checked. On Al₂O₃ on Si(001): The disorder of so small a cell leaves a built-in field of about 0.7 V/nm in the film, in HSE06, which shifts its levels with depth."], "members": [{"member": "at a depth of 0.2 Å (O107, which was bonded to two Si and one Al)", "note": "In HSE06 the path passes a well of at least 0.33 eV, so it is more than one step, and only one of its tops was climbed. In r²SCAN the path passes a well of at least 0.45 eV, so it is more than one step, and only one of its tops was climbed. The two paths differ in whether Al137–O225 changes, so some of the functionals' spread may come from that.", "HSE06": 1.91, "HISS": 2.21, "r²SCAN": 1.85}, {"member": "at a depth of 1.4 Å (O112, which was bonded to two Al and one Si)", "note": "The two paths differ in whether O113–Al161 and O188–Al218 change, so some of the functionals' spread may come from that.", "HSE06": 2.45, "HISS": 2.65, "r²SCAN": 2.49}, {"member": "at a depth of 2.8 Å (O213, which was bonded to three Al)", "HSE06": 3.26, "HISS": 3.52, "r²SCAN": 3.32}, {"member": "at a depth of 6.7 Å (O243, which was bonded to three Al)", "note": "The two paths differ in whether Al132–O186, O138–Al244 and Al168–O186 change, so some of the functionals' spread may come from that.", "HSE06": 2.31, "HISS": 2.57, "r²SCAN": 2.37}], "agreement": {"margin": 0.05, "all methods": {"on_each_member's_sign": {"agree": 4, "disagree": 0}, "on_each_pair's_order": {"agree": 6, "disagree": 0}}, "HISS against HSE06": {"on_each_member's_sign": {"agree": 4, "disagree": 0}, "on_each_pair's_order": {"agree": 6, "disagree": 0}, "mean_difference": 0.255, "mean_absolute_difference_as_percent_of_the_mean_size": 10.3, "mean_absolute_difference_in_changes_between_members_as_percent_of_their_mean_size": 7.2}, "r²SCAN against HSE06": {"on_each_member's_sign": {"agree": 4, "disagree": 0}, "on_each_pair's_order": {"agree": 6, "disagree": 0}, "mean_difference": 0.025, "mean_absolute_difference_as_percent_of_the_mean_size": 2.2, "mean_absolute_difference_in_changes_between_members_as_percent_of_their_mean_size": 9.1}}}, {"quantity": "the reverse barrier, in eV", "methods_and_checks": ["Plane-wave PAW DFT, with waves that fade out about a cutoff of 510 eV and end at 561, the one k-point (¼, ¼, ¼) and 0.01 eV of Gaussian smearing. A learned potential proposed each route, and r²SCAN and HSE06 each relaxed its ends and its elastic band, unless a member's note says otherwise. The other hybrids are single points on HSE06's path, and the other functionals on r²SCAN's. Each member has its own lowest route, so the partner atoms can differ, as well as what the series changes. A route has a start and an end. Each is this route's own local minimum, with the reactants or the products side by side, and their lowest form can lie well under it. Against 10 measured activation energies of H₂'s reaction with dangling bonds and of the H's loss, with zero-point terms, HSE06 was 0.35 eV off on average (16% of their size). That missed our marks, but beat predicting no change between like cases. The others' mean misses were: HISS 0.36 eV (17%), r²SCAN 0.39 eV (18%). At the Si and Ge of a channel, its barriers counted from H₂ in the gas were on average 0.33 eV too low (21%), and its energies to free an H atom 0.48 eV too high (18%). Some of the measured barriers count from H₂ dissolved in the oxide, which could move that first error by 0.1 eV (6%) either way. Those are all in Si, SiGe, SiC or SiO₂, and no other material's, passivant's or step's energy was checked. On Al₂O₃ on Si(001): The disorder of so small a cell leaves a built-in field of about 0.7 V/nm in the film, in HSE06, which shifts its levels with depth."], "members": [{"member": "at a depth of 0.2 Å (O107, which was bonded to two Si and one Al)", "note": "In HSE06 the path passes a well of at least 0.33 eV, so it is more than one step, and only one of its tops was climbed. In r²SCAN the path passes a well of at least 0.45 eV, so it is more than one step, and only one of its tops was climbed. The two paths differ in whether Al137–O225 changes, so some of the functionals' spread may come from that.", "HSE06": 1.92, "HISS": 2.18, "r²SCAN": 1.69}, {"member": "at a depth of 1.4 Å (O112, which was bonded to two Al and one Si)", "note": "The two paths differ in whether O113–Al161 and O188–Al218 change, so some of the functionals' spread may come from that.", "HSE06": 0.08, "HISS": 0.04, "r²SCAN": 0.08}, {"member": "at a depth of 2.8 Å (O213, which was bonded to three Al)", "HSE06": 0.82, "HISS": 0.85, "r²SCAN": 0.75}, {"member": "at a depth of 6.7 Å (O243, which was bonded to three Al)", "note": "The two paths differ in whether Al132–O186, O138–Al244 and Al168–O186 change, so some of the functionals' spread may come from that.", "HSE06": 0.35, "HISS": 0.42, "r²SCAN": 0.21}], "agreement": {"margin": 0.05, "all methods": {"on_each_member's_sign": {"agree": 3, "disagree": 0, "too_close_to_tell": 1}, "on_each_pair's_order": {"agree": 6, "disagree": 0}}, "HISS against HSE06": {"on_each_member's_sign": {"agree": 3, "disagree": 0, "too_close_to_tell": 1}, "on_each_pair's_order": {"agree": 6, "disagree": 0}, "mean_difference": 0.08, "mean_absolute_difference_as_percent_of_the_mean_size": 12.6, "mean_absolute_difference_in_changes_between_members_as_percent_of_their_mean_size": 15.7}, "r²SCAN against HSE06": {"on_each_member's_sign": {"agree": 4, "disagree": 0}, "on_each_pair's_order": {"agree": 6, "disagree": 0}, "mean_difference": -0.11, "mean_absolute_difference_as_percent_of_the_mean_size": 13.9, "mean_absolute_difference_in_changes_between_members_as_percent_of_their_mean_size": 12.7}}}, {"quantity": "the reaction energy, in eV", "methods_and_checks": ["Plane-wave PAW DFT, with waves that fade out about a cutoff of 510 eV and end at 561, the one k-point (¼, ¼, ¼) and 0.01 eV of Gaussian smearing. A learned potential proposed each route, and r²SCAN and HSE06 each relaxed its ends and its elastic band, unless a member's note says otherwise. The other hybrids are single points on HSE06's path, and the other functionals on r²SCAN's. Each member has its own lowest route, so the partner atoms can differ, as well as what the series changes. A route has a start and an end. Each is this route's own local minimum, with the reactants or the products side by side, and their lowest form can lie well under it. Against 10 measured activation energies of H₂'s reaction with dangling bonds and of the H's loss, with zero-point terms, HSE06 was 0.35 eV off on average (16% of their size). That missed our marks, but beat predicting no change between like cases. The others' mean misses were: HISS 0.36 eV (17%), r²SCAN 0.39 eV (18%). At the Si and Ge of a channel, its barriers counted from H₂ in the gas were on average 0.33 eV too low (21%), and its energies to free an H atom 0.48 eV too high (18%). Some of the measured barriers count from H₂ dissolved in the oxide, which could move that first error by 0.1 eV (6%) either way. Those are all in Si, SiGe, SiC or SiO₂, and no other material's, passivant's or step's energy was checked. On Al₂O₃ on Si(001): The disorder of so small a cell leaves a built-in field of about 0.7 V/nm in the film, in HSE06, which shifts its levels with depth."], "members": [{"member": "at a depth of 0.2 Å (O107, which was bonded to two Si and one Al)", "note": "In HSE06 the path passes a well of at least 0.33 eV, so it is more than one step, and only one of its tops was climbed. In r²SCAN the path passes a well of at least 0.45 eV, so it is more than one step, and only one of its tops was climbed. The two paths differ in whether Al137–O225 changes, so some of the functionals' spread may come from that.", "HSE06": -0.01, "HISS": 0.02, "r²SCAN": 0.15}, {"member": "at a depth of 1.4 Å (O112, which was bonded to two Al and one Si)", "note": "The two paths differ in whether O113–Al161 and O188–Al218 change, so some of the functionals' spread may come from that.", "HSE06": 2.37, "HISS": 2.61, "r²SCAN": 2.41}, {"member": "at a depth of 2.8 Å (O213, which was bonded to three Al)", "HSE06": 2.44, "HISS": 2.67, "r²SCAN": 2.57}, {"member": "at a depth of 6.7 Å (O243, which was bonded to three Al)", "note": "The two paths differ in whether Al132–O186, O138–Al244 and Al168–O186 change, so some of the functionals' spread may come from that.", "HSE06": 1.96, "HISS": 2.15, "r²SCAN": 2.16}], "agreement": {"margin": 0.05, "all methods": {"on_each_member's_sign": {"agree": 3, "disagree": 0, "too_close_to_tell": 1}, "on_each_pair's_order": {"agree": 6, "disagree": 0}}, "HISS against HSE06": {"on_each_member's_sign": {"agree": 3, "disagree": 0, "too_close_to_tell": 1}, "on_each_pair's_order": {"agree": 6, "disagree": 0}, "mean_difference": 0.172, "mean_absolute_difference_as_percent_of_the_mean_size": 10.2, "mean_absolute_difference_in_changes_between_members_as_percent_of_their_mean_size": 8.6}, "r²SCAN against HSE06": {"on_each_member's_sign": {"agree": 3, "disagree": 0, "too_close_to_tell": 1}, "on_each_pair's_order": {"agree": 6, "disagree": 0}, "mean_difference": 0.133, "mean_absolute_difference_as_percent_of_the_mean_size": 7.8, "mean_absolute_difference_in_changes_between_members_as_percent_of_their_mean_size": 6.6}}}]}